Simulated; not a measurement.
{"formula": "Ba12IrAu6", "space_group": "R-3", "property": "electric field gradients and quadrupole couplings", "method": {"name": "r²SCAN", "program": "dft", "known_error": "These runs use's own PAW data, which differ from the ground state's."}, "notes": ["The gradients are for atoms at rest. Vzz is the tensor's principal value of largest size. A coupling is the size of eQVzz/h, for the isotope's tabulated quadrupole moment Q (Stone, IAEA, INDC(NDS)-0833, 2021). A site's number counts its element's sites in the structure's order.", "Spin–orbit coupling is left out, which can move the gradients at and beside Ir and Au. In our tests it moved some heavy elements' by next to nothing, and Bi's in Bi₂Se₃ by over half."], "caution": "Some of these results are doubtful; see the notes after them.", "values": {"sites": {"Ba1": {"Vzz_1e21_V_per_m2": 3.69, "asymmetry": 0.78, "isotope": "137Ba", "quadrupole_coupling_size_MHz": 21.0, "highest_NQR_line_MHz": 11.5}, "Ba2": {"Vzz_1e21_V_per_m2": 3.82, "asymmetry": 0.47, "isotope": "137Ba", "quadrupole_coupling_size_MHz": 21.8, "highest_NQR_line_MHz": 11.3}, "Ir": {"Vzz_1e21_V_per_m2": -7.1, "asymmetry": 0.0, "isotope": "191Ir", "quadrupole_coupling_size_MHz": 140, "highest_NQR_line_MHz": 70.0}, "Au": {"Vzz_1e21_V_per_m2": 13.6, "asymmetry": 0.77, "Vzz_axis": "towards a neighbouring Ba", "isotope": "197Au", "quadrupole_coupling_size_MHz": 180, "highest_NQR_line_MHz": 98.8}}}, "structure": {"cell": {"a": 14.372, "c": 13.696}, "sites": [["Ba", "18f", 0.0264, 0.2172, 0.3957], ["Ba", "18f", 0.0412, 0.195, 0.8831], ["Ir", "3a", 0, 0, 0], ["Au", "18f", 0.0449, 0.2657, 0.6451]], "relaxed_in": "r²SCAN", "starting_structure": "a calculated one from the Alexandria database"}, "ground_state": {"method": "r²SCAN", "program": "dft", "energy_above_hull_meV_per_atom": null, "magnetic_order": "none"}, "notes_on_the_results": {"notes": ["By Löwdin's projections in the DFT code, Au's d orbitals hold 9.71 electrons, and dxy + dx²−y² − (dxz + dyz)/2 − dz² is +0.02, with z along the axis of Vzz. These counts move charge from anions to cations, so they compare only between sites with like neighbours, and to about 0.03 electron. A positive imbalance makes Vzz more positive, but uneven p orbitals, which aren't counted, often outweigh it.", "The gradient at Au is less sure than the known error says. Those of linear gold(I) were 11 to 38% too small, and those of square-planar gold(III) up to 1.9 mm/s off, most of all where the measured one is near zero.", "The gradient at Ir is less sure than the known error says.", "At Ba1, Ba2 and Ir, a coarser mesh of k-points may change the gradient by up to a quarter, or by 0.04 × 10²¹ V/m² where it is small.", "The remaining notes are on the crystal's structure and ground state.", "We don't give the energy above the hull, which is in doubt."]}, "run_times": {"this_property": ["r²SCAN single point with electric field gradients (19 atoms, 275 k-points): 1.7 min on 16 vCPUs (Intel Xeon).", "r²SCAN single point with electric field gradients on a coarser k-mesh as a check (19 atoms, 128 k-points): 2.9 min on 4 vCPUs (Intel Xeon).", "r²SCAN single point (19 atoms, 128 k-points): 32 s on 16 vCPUs (AMD EPYC).", "Together these used 48 vCPU-minutes."]}}